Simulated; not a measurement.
{"defect": "a vacancy of O", "place": "1.1 Å into the amorphous SiO₂ from interface 1, the Si face, (0001), of 4H-SiC under SiO₂", "stack": "SiO₂ on the polar faces of 4H-SiC (model 3)", "series": ["the O vacancy in a stack of SiO₂ on the polar faces of 4H-SiC (model 3), by its depth at interface 1, the Si face, (0001), of 4H-SiC under SiO₂"], "model": "The clean cell has 280 atoms and is 11.1 × 11.1 Å in the plane. It repeats 15 Å of 4H-SiC and 12 Å of amorphous SiO₂, with no vacuum. In the plane the 4H-SiC has r²SCAN's lattice constant (a = 3.078 Å). The film is one small, fully bonded network of about 2.2 g/cm³, which stands in for the glass. Interface 1 has 11 Si–O bonds to the film, with one C adatom on a hollow between three Si (the H3 site). Interface 2 has six C–Si and three C–O bonds to the film. The cell is one of 48 networks that were annealed by switching bonds under a model of springs, with eight H atoms on chosen sorts of site. The learned potential PET-MAD relaxed the lowest, and r²SCAN chose among eight for a low energy, a clean gap, a small field in the channel and a usual density. The cell was aged until 47 anneals and pushes with PET-MAD proposed nothing that r²SCAN put 0.01 eV lower. r²SCAN then relaxed its atoms and its period. A real interface has many local structures, and this is only one.", "method": "Plane-wave PAW DFT in our DFT code, with waves that fade out about a cutoff of 510 eV and end at 561, the one k-point (¼, ¼, ¼) and 0.01 eV of Gaussian smearing. The meta-GGA r²SCAN and the screened hybrid HSE06 each relaxed all the atoms, at a fixed lattice. The learned potential PET-MAD, which knows no charge, relaxed 48 starts near this site and proposed 18 forms. Rough neutral single points, and then the relaxed states' orbitals, suggested which charges could be stable with the Fermi level between about -1.6 and 4.7 eV on HSE06's scale below. No charge past ±4 was tried, nor past ±2 in a cell that differs from the clean one only by an O atom or an added H. r²SCAN relaxed the likeliest forms, and some that were built by rule, with the charge +2, +1, 0, −1 or −2. In each charge that it held, it also relaxed any new form among the lowest two that another learned potential found from those forms and 32 or more distortions. That search had two rounds, whose starts and forms are counted together, repeats included. The second had more and other distortions, and handed up to twice as many forms to r²SCAN. HSE06 relaxed the lowest of them and further starts, with the charge +2, +1, 0, −1 or −2. Each charge's lowest state was then solved again, in every functional, with a free spin and a search for lower electronic states. A charge counts only if it stays at the defect. Its periodic images are removed by this study's own solution of Komsa and Pasquarello's model, with a Gaussian charge and a fitted dipole between layers of calculated permittivity, lined up at the far atoms. As a check, HSE06 relaxed each state again in a cell of twice the area, without that search. A layer's band edges are calculated apart, in the same functional on a k-mesh, and lined up by the potential at its inner atoms. They are the bulk material's, and lack a thin layer's confinement, though a monolayer's are those of the lone sheet. A crystal's have r²SCAN's shift from spin–orbit coupling, which nothing else has, and a glass's lie in the tails of its bands. No energy has vibrations or temperature.", "known_errors": "Against 10 measured levels of dangling bonds at Si and SiC under SiO₂, HSE06 was 0.58 eV off on average (28% of the gap). That failed our check, as it did no better between like cases than predicting no change. On Si its +1/0 levels were on average 0.31 eV too low (28%), and its 0/−1 levels 0.13 eV too high (12%). On SiC those of a C adatom over a second-layer C, which may not be the measured centre, were 2.01 eV too high (62%). On the hollow site, which was tried afterwards, its +1/0 level was 0.43 eV too low (13%), and its 0/−1 level 0.92 eV too high (28%). Against 46 measured levels of main-group defects in bulk crystals, placed in the middle of such stacks' channels, HSE06 gave a value for 43, and was 0.13 eV off on average (7% of the gap). That missed our marks, but beat predicting no change between like cases. Against 24 measured levels of transition metals placed likewise, HSE06 was 0.18 eV off on average (13% of the gap). That passed our check. Against 9 measured levels in insulators, which are less surely assigned, HSE06 gave a value for 7, and was 0.54 eV off on average (8% of the insulator's calculated gap), mostly too low. That missed our marks, but beat predicting no change between like cases. Against 36 measured valence offsets at insulators, HSE06 was 0.73 eV off on average (36% of their size), mostly too low. That missed our marks, but beat predicting no change between like cases. HSE06's isotropic hyperfine couplings were a median of 22% from 9 measured ones. That missed our marks, but beat predicting no change between like cases. This stack's HSE06 barrier for holes from 4H-SiC into amorphous SiO₂, at its (0001) face, is 0.30 eV (11%) under the median of 4 laboratories' measurements, which span 1.1 eV. This stack's HSE06 barrier for electrons from the valence edge of 4H-SiC into amorphous SiO₂, at its (0001) face, is 1.05 eV (18%) under one laboratory's measurement. A 4×4 k-mesh moved r²SCAN's formation energies of seven defects by up to 0.03 eV (about 1%) in a stack on Si that is 12 Å wide, and a Si vacancy's by 0.18 eV (about 5%) in one of 11 Å. The search for forms had one round unless the method says two, and it can miss a lower one, above all in a glass. After one round, a harder search put some charge over 0.1 eV lower in r²SCAN in 18 of 70 random defects, by 0.55 eV on average (19% of those formation energies) and up to 1.3. After two, a third round did so in 8 of 50 others, by 0.47 eV on average (23% of those formation energies) and up to 1.0. A state with fewer than two unpaired electrons had our DFT code's light search for lower electronic states, and its standard one lowered none of 180 such states. In 139 defects, VASP's r²SCAN levels on the same structures differed by 0.02 eV on average (0.8% of the first layer's HSE06 gap).", "notes": ["The defect may have further levels in its own layer's wider gap, since a charge whose orbital lies in the bands of 4H-SiC can't be kept on it here.", "At a level outside the gap of 4H-SiC, one of the two charges would in time give its carrier to those bands. It stays at the defect here, since this thin cell's gap is wider or its own atoms hold it."], "conventions": "Edges, levels and orbitals count from each functional's own valence edge of 4H-SiC, where that layer comes nearest to the defect. A formation energy has the Fermi level there, and exchanges atoms with O₂ molecules. Atoms keep their numbers in the clean stack. The near atoms' places count from the defect's centre, with z across the layers. Each is at its periodic image nearest that, so a bond may cross the cell's edge. An IAO charge is an atom's charge in our DFT code's intrinsic atomic orbitals. A distortion includes any shift of whole layers against each other, which so small a cell can exaggerate.", "the_site_in_the_clean_stack_in_HSE06": {"atoms": [{"atom": "O233", "bonds_angstrom": ["Si 1.647", "Si 1.676"], "bond_angles_degrees": [133.5], "iao_charge": -0.89}], "distances_between_its_neighbours_angstrom": [3.05]}, "band_edges_eV": {"HSE06": {"4H-SiC": {"valence": 0.0, "conduction": 3.13}, "amorphous SiO₂": {"valence": -2.56, "conduction": 4.92}}, "HISS": {"4H-SiC": {"valence": 0.0, "conduction": 3.67}, "amorphous SiO₂": {"valence": -2.92, "conduction": 5.62}}, "TASK": {"4H-SiC": {"valence": 0.0, "conduction": 2.96}, "amorphous SiO₂": {"valence": -2.35, "conduction": 6.15}}, "r²SCAN": {"4H-SiC": {"valence": 0.0, "conduction": 2.6}, "amorphous SiO₂": {"valence": -2.11, "conduction": 4.25}}, "G₀W₀ from HSE06, in the bulk crystal, on HSE06's scale, with no like correction to the defect's levels": {"known_error": "G₀W₀'s edges aren't shown to be better than the hybrids'. It has no vertex terms or vibrations, its gap of Si is 1.41 eV, or 26% over the 1.12 measured at room temperature, and a start from r²SCAN made seven crystals' gaps 6 to 15% narrower.", "4H-SiC": {"valence": -0.68, "conduction": 3.01}}}, "lowest held charges as the Fermi level rises through the gap of 4H-SiC": {"HSE06": ["+2", "0"], "HISS": ["+2", "0"], "TASK": ["+2", "0"], "r²SCAN": ["+2", "0"]}, "charge_transition_levels": [{"charges": "+2/+1", "eV": {"HSE06": 0.78, "HISS": 1.06, "TASK": 0.33, "r²SCAN": 0.26}, "against 4H-SiC": {"in the gap": ["HSE06", "HISS", "TASK", "r²SCAN"]}, "in_HSE06": {"both_charges_can_be_the_lowest": false, "mass_weighted_distortion_angstrom_root_u": 3.4, "from the edges of 4H-SiC, eV": {"over_valence": 0.78, "under_conduction": 2.35}, "from the edges of amorphous SiO₂, eV": {"over_valence": 3.34, "under_conduction": 4.13}, "at the fixed atoms of charge +2": {"vertical_level_eV": 1.88, "relaxation_energy_eV": 1.1}, "eV in a cell of twice the area": 0.73}}, {"charges": "+2/0", "eV": {"HSE06": 0.66, "HISS": 1.02, "TASK": 0.25, "r²SCAN": 0.22}, "against 4H-SiC": {"in the gap": ["HSE06", "HISS", "TASK", "r²SCAN"]}, "in_HSE06": {"both_charges_can_be_the_lowest": true, "mass_weighted_distortion_angstrom_root_u": 9.7, "from the edges of 4H-SiC, eV": {"over_valence": 0.66, "under_conduction": 2.48}, "from the edges of amorphous SiO₂, eV": {"over_valence": 3.21, "under_conduction": 4.26}, "eV in a cell of twice the area": 0.62}}, {"charges": "+1/0", "eV": {"HSE06": 0.53, "HISS": 0.99, "TASK": 0.18, "r²SCAN": 0.19}, "against 4H-SiC": {"in the gap": ["HSE06", "HISS", "TASK", "r²SCAN"]}, "in_HSE06": {"both_charges_can_be_the_lowest": false, "mass_weighted_distortion_angstrom_root_u": 11.6, "from the edges of 4H-SiC, eV": {"over_valence": 0.53, "under_conduction": 2.61}, "from the edges of amorphous SiO₂, eV": {"over_valence": 3.08, "under_conduction": 4.39}, "at the fixed atoms of charge +1": {"vertical_level_eV": 2.32, "relaxation_energy_eV": 1.79}, "eV in a cell of twice the area": 0.5}}, {"charges": "0/−1", "eV": {"HSE06": 3.54, "HISS": 3.96, "TASK": 3.47, "r²SCAN": 3.05}, "against 4H-SiC": {"over the conduction edge": ["HSE06", "HISS", "TASK", "r²SCAN"]}, "in_HSE06": {"both_charges_can_be_the_lowest": true, "mass_weighted_distortion_angstrom_root_u": 4.9, "that without the shift of the whole 4H-SiC against the rest": 4.3, "from the edges of 4H-SiC, eV": {"over_valence": 3.54, "under_conduction": -0.41}, "from the edges of amorphous SiO₂, eV": {"over_valence": 6.1, "under_conduction": 1.37}, "at the fixed atoms of charge −1": {"vertical_level_eV": 2.72, "relaxation_energy_eV": 0.83}, "eV in a cell of twice the area": 3.56}}], "U = E(q+1) + E(q−1) − 2E(q), in eV, by q": {"+1": {"HSE06": -0.26, "HISS": -0.07, "TASK": -0.15, "r²SCAN": -0.07}, "0": {"HSE06": 3.02, "HISS": 2.97, "TASK": 3.29, "r²SCAN": 2.85}}, "charge_states": [{"charge": "+2", "formation_energy_eV": {"HSE06": 4.73, "HISS": 4.47, "r²SCAN": 5.74}, "in_HSE06": {"net_spin_moment_mu_B": 0, "atoms": [{"atom": "Si198", "bonds_angstrom": {"O223": 1.541, "O243": 1.542, "O265": 1.562}, "bond_angles_degrees": [119.2, 119.4, 121.3], "iao_charge": 1.9, "iao_charge_in_the_clean_stack": 1.81}, {"atom": "Si172", "bonds_angstrom": {"C151": 1.814, "C156": 1.816, "C165": 1.817}, "bond_angles_degrees": [116.5, 117.4, 121.5], "iao_charge": 1.16, "iao_charge_in_the_clean_stack": 1.27}], "distances_across_the_defect_angstrom": {"Si198–Si172": 4.37}, "largest_move_of_a_host_atom_angstrom": {"within 5 Å": 0.98, "beyond": 0.19}, "localised_orbitals": [{"eV": 1.61, "spin": "both", "filling": 0.0, "share_on_the_near_atoms": 0.69, "largest_shares": {"Si172": 0.4}}, {"eV": 2.72, "spin": "both", "filling": 0.0, "share_on_the_near_atoms": 0.48, "largest_shares": {"Si198": 0.22, "O223": 0.06, "O243": 0.06, "O265": 0.05}}], "included_correction_for_periodic_images_eV": 0.51, "near_atoms_angstrom": {"Si172": [-0.26, -0.34, -2.12], "O223": [1.92, 1.64, -0.17], "Si198": [1.51, 1.69, 1.31], "O261": [-0.97, 2.59, -0.16], "C151": [0.16, 1.4, -2.4], "O243": [1.83, 0.53, 2.27], "C156": [1.08, -1.55, -2.34], "O264": [0.75, -2.97, -0.09], "C165": [-2.01, -0.81, -2.31], "Si167": [1.92, 1.86, -1.85], "Si166": [-1.17, 2.63, -1.81], "O276": [3.21, -1.11, -0.13], "O265": [0.68, 2.91, 1.83], "Si174": [2.85, -1.09, -1.76], "H183": [-2.42, -2.56, -0.26], "O221": [-3.65, 0.4, -0.09], "Si194": [-0.32, 3.72, 0.8]}}, "change of HSE06's formation energy in a cell of twice the area, eV": 0.08}, {"charge": "+1", "formation_energy_eV": {"HSE06": 5.52, "HISS": 5.52, "r²SCAN": 6.0}, "in_HSE06": {"net_spin_moment_mu_B": 1, "atoms": [{"atom": "Si198", "bonds_angstrom": {"O243": 1.617, "O223": 1.624, "O265": 1.633}, "bond_angles_degrees": [106.4, 106.6, 108.4], "iao_charge": 1.38, "iao_charge_in_the_clean_stack": 1.81}, {"atom": "Si172", "bonds_angstrom": {"C151": 1.808, "C156": 1.821, "C165": 1.824}, "bond_angles_degrees": [116.7, 117.3, 120.4], "iao_charge": 1.19, "iao_charge_in_the_clean_stack": 1.27}], "distances_across_the_defect_angstrom": {"Si198–Si172": 4.77}, "largest_move_of_a_host_atom_angstrom": {"within 5 Å": 1.52, "beyond": 0.21}, "hirshfeld_spins": {"Si198": 0.66}, "hyperfine_couplings_MHz": [{"atom": "Si198", "isotope": "Si-29", "isotropic": -1120.9, "principal_values": [-1238.2, -1062.3, -1062.1]}, {"atom": "O223", "isotope": "O-17", "isotropic": -66.7, "principal_values": [-87.4, -57.0, -55.8]}, {"atom": "O265", "isotope": "O-17", "isotropic": -67.4, "principal_values": [-86.2, -58.4, -57.7]}, {"atom": "O243", "isotope": "O-17", "isotropic": -54.4, "principal_values": [-79.6, -42.3, -41.3]}], "localised_orbitals": [{"eV": -0.09, "spin": "up", "filling": 1.0, "share_on_the_near_atoms": 0.89, "largest_shares": {"Si198": 0.6, "O243": 0.1}}, {"eV": 2.08, "spin": "up", "filling": 0.0, "share_on_the_near_atoms": 0.67, "largest_shares": {"Si172": 0.41}}, {"eV": 2.08, "spin": "down", "filling": 0.0, "share_on_the_near_atoms": 0.67, "largest_shares": {"Si172": 0.41}}, {"eV": 3.27, "spin": "down", "filling": 0.0, "share_on_the_near_atoms": 0.59, "largest_shares": {"Si198": 0.38}}], "included_correction_for_periodic_images_eV": 0.08, "near_atoms_angstrom": {"Si172": [-0.25, -0.32, -2.1], "O223": [1.86, 1.65, -0.17], "C151": [0.16, 1.41, -2.4], "O261": [-1.0, 2.62, -0.17], "O243": [1.82, 0.58, 2.23], "C156": [1.08, -1.54, -2.34], "O264": [0.78, -2.96, -0.09], "Si198": [2.02, 1.96, 1.41], "C165": [-2.0, -0.81, -2.31], "Si167": [1.92, 1.86, -1.78], "Si166": [-1.16, 2.63, -1.79], "O276": [3.22, -1.12, -0.13], "Si174": [2.86, -1.08, -1.76], "H183": [-2.42, -2.56, -0.26], "O265": [0.78, 2.93, 1.83], "O221": [-3.65, 0.4, -0.09], "Si194": [-0.24, 3.66, 0.83]}}, "change of HSE06's formation energy in a cell of twice the area, eV": 0.03, "higher_forms_without_the_electronic_search": {"r²SCAN": [{"eV_higher": 0.07, "net_spin_moment_mu_B": 1}]}}, {"charge": "0", "formation_energy_eV": {"HSE06": 6.04, "HISS": 6.51, "r²SCAN": 6.19}, "in_HSE06": {"net_spin_moment_mu_B": 0, "atoms": [{"atom": "Si198", "bonds_angstrom": {"O243": 1.625, "O223": 1.631, "O265": 1.652}, "bond_angles_degrees": [98.3, 101.4, 110.0], "iao_charge": 1.39, "iao_charge_in_the_clean_stack": 1.81}, {"atom": "Si172", "bonds_angstrom": {"C151": 1.893, "C156": 1.937, "C165": 1.967}, "bond_angles_degrees": [105.5, 105.9, 108.2], "iao_charge": 0.72, "iao_charge_in_the_clean_stack": 1.27}], "distances_across_the_defect_angstrom": {"Si198–Si172": 2.74}, "largest_move_of_a_host_atom_angstrom": {"within 5 Å": 0.21, "beyond": 0.08}, "included_correction_for_periodic_images_eV": 0.0, "near_atoms_angstrom": {"Si198": [0.85, 0.9, 0.73], "Si172": [-0.17, -0.2, -1.57], "O243": [1.57, 0.18, 2.0], "O223": [1.97, 1.64, -0.2], "O265": [0.19, 2.19, 1.53], "C151": [0.18, 1.46, -2.4], "C156": [1.09, -1.5, -2.27], "C165": [-1.94, -0.76, -2.22], "O261": [-1.4, 2.72, -0.3], "O264": [0.73, -3.02, -0.02], "Si167": [1.93, 1.88, -1.82], "O276": [3.24, -1.09, -0.13], "Si166": [-1.2, 2.66, -1.91], "Si174": [2.87, -1.07, -1.76], "H183": [-2.41, -2.58, -0.22], "Si194": [-0.45, 3.45, 0.77], "O221": [-3.64, 0.46, -0.1]}}, "change of HSE06's formation energy in a cell of twice the area, eV": 0.0, "higher_forms_without_the_electronic_search": {"r²SCAN": [{"eV_higher": 0.9, "net_spin_moment_mu_B": 2}, {"eV_higher": 1.82, "net_spin_moment_mu_B": 0}]}}, {"charge": "−1", "formation_energy_eV": {"HSE06": 9.59, "HISS": 10.47, "r²SCAN": 9.24}, "in_HSE06": {"net_spin_moment_mu_B": 1, "atoms": [{"atom": "Si198", "bonds_angstrom": {"O243": 1.662, "O223": 1.668, "O265": 1.699}, "bond_angles_degrees": [97.5, 97.9, 104.7], "iao_charge": 1.13, "iao_charge_in_the_clean_stack": 1.81}, {"atom": "Si172", "bonds_angstrom": {"C151": 1.947, "C156": 1.974, "C165": 1.984}, "bond_angles_degrees": [104.1, 104.4, 106.6], "iao_charge": 0.5, "iao_charge_in_the_clean_stack": 1.27}], "distances_across_the_defect_angstrom": {"Si198–Si172": 3.07}, "largest_move_of_a_host_atom_angstrom": {"within 5 Å": 0.28, "beyond": 0.14}, "hirshfeld_spins": {"Si198": 0.32, "Si172": 0.26}, "hyperfine_couplings_MHz": [{"atom": "Si198", "isotope": "Si-29", "isotropic": -947.4, "principal_values": [-1010.6, -916.4, -915.1]}, {"atom": "Si172", "isotope": "Si-29", "isotropic": -717.6, "principal_values": [-775.8, -691.0, -685.9]}, {"atom": "O243", "isotope": "O-17", "isotropic": -53.1, "principal_values": [-66.6, -46.8, -46.0]}, {"atom": "C165", "isotope": "C-13", "isotropic": 49.3, "principal_values": [46.0, 46.4, 55.7]}], "localised_orbitals": [{"eV": 0.52, "spin": "up", "filling": 1.0, "share_on_the_near_atoms": 0.85, "largest_shares": {"Si198": 0.32, "Si172": 0.22, "O223": 0.07, "C151": 0.05}}, {"eV": 1.21, "spin": "down", "filling": 1.0, "share_on_the_near_atoms": 0.89, "largest_shares": {"Si172": 0.3, "Si198": 0.29, "O223": 0.07, "C151": 0.06}}, {"eV": 3.14, "spin": "up", "filling": 1.0, "share_on_the_near_atoms": 0.82, "largest_shares": {"Si172": 0.29, "Si198": 0.26, "C165": 0.06}}], "included_correction_for_periodic_images_eV": 0.11, "near_atoms_angstrom": {"Si172": [-0.26, -0.29, -1.56], "Si198": [0.91, 1.03, 0.94], "O223": [1.96, 1.71, -0.17], "C151": [0.15, 1.42, -2.39], "O243": [1.89, 0.47, 2.16], "C156": [1.07, -1.54, -2.33], "O261": [-1.27, 2.72, -0.23], "O265": [0.42, 2.47, 1.69], "O264": [0.81, -3.05, -0.08], "C165": [-2.01, -0.8, -2.33], "Si167": [1.88, 1.86, -1.78], "O276": [3.21, -1.13, -0.15], "Si166": [-1.19, 2.63, -1.85], "Si174": [2.82, -1.09, -1.77], "H183": [-2.42, -2.55, -0.26], "Si194": [-0.36, 3.55, 0.82], "O221": [-3.66, 0.4, -0.11]}}, "change of HSE06's formation energy in a cell of twice the area, eV": 0.02}], "to_add_to_HSE06's_formation_energies_eV": {"with O from amorphous SiO₂ that is in equilibrium with the element Si": -4.29}, "charges_tried_and_not_held": {"HSE06": {"−2": "an electron lay in the stack's own empty states, wholly or in part"}, "r²SCAN": {"−2": "an electron lay in the stack's own empty states, wholly or in part"}}, "agreement_of_the_functionals": {"formation_energies_of_one_sign": "4 of 4"}, "run_times": ["r²SCAN relaxation in our DFT code, 23 runs (279 to 280 atoms): 40 to 408 s each on 16 vCPUs (AMD EPYC, Intel Xeon).", "search of the defect's forms with the learned potential PET-MAD, 2 runs (279 atoms): 513 to 637 s each on 16 vCPUs (AMD EPYC).", "r²SCAN single point with a search for lower states in our DFT code, 5 runs (279 to 280 atoms): 90 to 508 s each on 16 vCPUs (AMD EPYC, Intel Xeon).", "r²SCAN rough single points on the proposed forms in our DFT code, 4 runs (279 atoms): 66 to 153 s each on 16 vCPUs (AMD EPYC, Intel Xeon).", "relaxations with a learned potential, and not DFT, 8 runs (279 atoms): 7 to 15 s each on one shared H100.", "HSE06 relaxation in our DFT code, 6 runs (279 to 280 atoms): 263 to 3,596 s each on 16 vCPUs (AMD EPYC, Intel Xeon).", "HSE06 single point with a search for lower states in our DFT code (280 atoms): 31 s on one H200.", "HSE06 single point with a search for lower states in our DFT code, 8 runs (279 atoms): 551 to 1,184 s each on 32 vCPUs (AMD EPYC, Intel Xeon).", "HISS single point with a search for lower states in our DFT code, 4 runs (279 atoms): 555 to 1,608 s each on 32 vCPUs (AMD EPYC, Intel Xeon).", "HISS single point with a search for lower states in our DFT code (280 atoms): 70 s on one H200.", "TASK single point with a search for lower states in our DFT code, 5 runs (279 to 280 atoms): 89 to 266 s each on 16 vCPUs (AMD EPYC, Intel Xeon, Intel Xeon 6975P-C).", "HSE06 relaxation in our DFT code (560 atoms): 70 s on one H200.", "HSE06 relaxation in our DFT code, 4 runs (559 atoms): 33 to 79 s each on one H100."]}